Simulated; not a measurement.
{"property": "XPS core-level shifts at a defect", "host": "α-quartz SiO₂", "formula": "SiO2", "space_group": "P3_221", "defect": "As on a site of Si next to C on a site of Si", "symbol": "As_Si–C_Si(+1)", "charge": 1, "series": ["Core-level shifts of As in α-quartz SiO₂", "Core-level shifts of C in α-quartz SiO₂", "Core-level shifts of the host's atoms around a guest on a site of Si next to C on a site of Si in α-quartz SiO₂"], "method": "Every value is calculated by DFT, and not measured, in the plane-wave PAW program VASP 6.6.1. The cell has 144 sites, on a lattice from r²SCAN in our DFT code, with one mean-value k-point, a cutoff of 410 eV and the PAW files As_GW, C, O and Si_GW. The start is the lowest state of this charge in an earlier search of many sites, shapes and spins, in r²SCAN and HSE06. Its relaxation is in the meta-GGA r²SCAN, as a closed shell. That state's bonds, charges and core levels are used to choose at most three atoms, within 5.5 Å of the defect. On that structure, r²SCAN, the screened hybrid HSE06 and the GGA PBEsol give each one's binding energy as the difference of two total energies (ΔSCF), without and with a whole core hole. Its electron leaves the cell, the valence electrons relax, and the atoms and the other core electrons are held. The hole has no spin, and there is no spin–orbit coupling. Such an energy holds a constant of the PAW file, so only its shift is given, from a reference in the same supercell. Our own code aligns each cell with the perfect one by its far atoms' core levels, and takes out the potential of a charged defect's images, as Kumagai and Oba's point charges (Phys. Rev. B 89, 195205) in the crystal's calculated static permittivity. Bader charges are from critic2, with the smooth valence density summed in the whole density's basins, so they can differ from all-electron ones. The warm-ups start from neutral atoms' density, which in a charged cell draws a harmless warning from VASP's mixer (BRMIX).", "definitions": "A positive shift is to a higher binding energy. It's that between two peaks of one sample, with one Fermi level, in the limit of few defects. A defect that moves the Fermi level also moves all the peaks together, which isn't counted. A charged defect's own potential is counted, with no screening by free carriers or by a nearby defect of the other sign. The initial-state part is from the Kohn–Sham core level in the ground state, and the screening part is the rest, which is negative where the electrons screen the hole better than at the reference. The final state is the one that an SCF with a closed shell reached, and there are no satellites, widths or intensities. Few atoms lie beside a dilute defect, so a shift doesn't show that its peak could be seen. A small v is a vacancy.", "lab_check": "This method missed its lab check, whose mark was a mean miss of 25%. On 36 shifts of a host's atom with one or two known bonds changed, r²SCAN's mean miss was 0.63 eV, or 56% of the measured shifts' mean size (59% in HSE06 and 52% in PBEsol). Of the 34 that were measured at 0.3 eV or more, it gave 33 the right sign and 1 almost no shift, but it gave the smaller shift of Si–H in silicon the wrong sign. All are lines of O, C, Si, Ge or As, so no metal's line was checked, and none was measured at a lone defect in a bulk crystal. They are of the same bond at a surface, at an interface or in a film, where its strain, screening and charge differ. Our shift was too large in 13 of the 14 where our defect was charged (mostly O–H), and too small in 15 of the 22 where it was neutral. On 6 shifts between two forms of a guest, mostly in heavily doped or implanted samples, r²SCAN's mean miss was 2.55 eV (89%), with every sign right. Most of that miss is from two shifts in SiO₂ between forms of opposite charge, which it made about 2.5 times too large.", "known_error": "In our tests in r²SCAN, a cell about twice as large moved 35 shifts at 16 charged defects by a mean 0.02 eV (1.5% of their mean size) and at most 0.08, and 12 shifts at 6 neutral ones by a mean 0.04 eV (6%) and at most 0.15, at a deep defect in silicon. A cutoff of 600 eV with harder PAW files for the light elements moved 20 shifts by a mean 0.01 eV (0.7%). Like atoms' core levels in the perfect cells differ by up to 0.04 eV, and mostly by under 0.01, so a shift of under 0.1 eV means little. Searching 61 defects again, with three times the random moves, found a lower state at 7 of their 183 stable charges (4%).", "notes": ["This PAW file for As freezes the shallow 3d shell that holds the hole, which can put its shifts off, above all beside O or F. "], "lines": [{"line": "As 3d", "atom": "As1", "which": "the defect's own As", "neighbours_in_r²SCAN": "4 O at 1.62 to 1.72 Å", "Bader_charge_in_r²SCAN_e": 2.74, "against": "the line of As_Si(+1) in the same crystal", "shift_eV": {"r²SCAN": -1.54, "HSE06": -1.59, "PBEsol": -1.46}, "agreement_between_methods": "The three methods agree on the sign. They span 0.13 eV, or 8% of their mean size.", "parts_in_r²SCAN_eV": {"initial_state": -1.62, "screening": 0.08}, "alignment_and_images_included_in_r²SCAN_eV": -0.1, "reference_sites_in_r²SCAN": [{"neighbours": "4 O at 1.68 Å", "Bader_charge_e": 2.83}]}, {"line": "C 1s", "atom": "C2", "which": "the defect's own C", "neighbours_in_r²SCAN": "3 O at 1.28 to 1.29 Å", "Bader_charge_in_r²SCAN_e": 2.42, "against": "the line of C_Si(0) in the same crystal", "note": "With the hole the lowest empty level lies only 0.18 eV in PBEsol above the highest filled one, at this k-point. So some charge may have fallen towards that hole, or another final state may lie close by, and this shift is less sure.", "shift_eV": {"r²SCAN": 0.92, "HSE06": 1.17, "PBEsol": 0.73}, "agreement_between_methods": "The three methods agree on the sign. They span 0.44 eV, or 47% of their mean size.", "parts_in_r²SCAN_eV": {"initial_state": 1.07, "screening": -0.15}, "alignment_and_images_included_in_r²SCAN_eV": 0.69, "reference_sites_in_r²SCAN": [{"neighbours": "4 O at 1.39 to 1.40 Å", "Bader_charge_e": 2.32}]}, {"line": "O 1s", "atom": "O6", "which": "the O whose bonds the defect changes most, or one of several such, which is on or near a site of its own, 1.6 Å from the nearest part of the defect", "neighbours_in_r²SCAN": "1 As at 1.62 Å", "Bader_charge_in_r²SCAN_e": -1.08, "against": "the line of O in the perfect crystal", "shift_eV": {"r²SCAN": -0.64, "HSE06": -0.62, "PBEsol": -0.6}, "agreement_between_methods": "The three methods agree on the sign. They span 0.04 eV, or 6% of their mean size.", "parts_in_r²SCAN_eV": {"initial_state": 0.24, "screening": -0.88}, "alignment_and_images_included_in_r²SCAN_eV": 0.65, "reference_sites_in_r²SCAN": [{"neighbours": "2 Si at 1.61 to 1.62 Å", "Bader_charge_e": -1.62}]}], "structure_in_r²SCAN": {"shape": "One As lies on a 4-fold site of Si, with 4 O at 1.62 to 1.72 Å. One C lies 0.67 Å from a 4-fold site of Si, with 3 O at 1.28 to 1.29 Å. Those two atoms are 3.69 Å apart.", "largest_force_eV_per_Å": 0.03, "triplet_above_the_closed_shell_at_this_structure_and_k_point_eV": 5.46, "nearest_and_most_shifted_atoms": {"columns": "atom, x, y and z (Å from the defect's middle), Bader charge (e), and initial-state shift (eV; As 3d, C 1s, O 1s and Si 2p) from its own site in the perfect crystal, or for one of the defect's own atoms from its reference", "rows": ["As1 -1.434 0.248 -1.130 +2.74 -1.62", "C2 1.435 -0.248 1.131 +2.42 +1.07", "O3 2.387 -0.321 0.279 -1.38 +2.75", "O4 0.770 -1.325 1.363 -1.36 +2.79", "O5 1.212 0.793 1.862 -1.37 +2.87", "O6 0.074 0.576 -0.640 -1.08 +0.24", "O7 -2.270 1.614 -1.720 -1.38 +1.50", "O8 -2.456 -0.370 0.101 -1.36 +1.51", "O9 -1.567 -0.936 -2.372 -1.36 +1.57", "Si10 2.059 2.140 2.451 +3.23 +1.43", "Si11 -0.363 -1.958 2.471 +3.23 +1.41", "Si12 3.342 0.182 -1.024 +3.24 +1.48", "O13 3.497 -0.963 3.135 -1.62 +0.75", "Si14 -0.510 -2.070 -2.937 +3.23 +0.87", "Si15 -3.956 -0.060 0.701 +3.23 +0.85", "Si16 -3.100 2.222 -3.000 +3.23 +0.82"]}, "references": {"As_Si(+1)": "One As lies on a 4-fold site of Si, with 4 O at 1.68 Å.", "C_Si(0)": "One C lies on a 4-fold site of Si, with 4 O at 1.39 to 1.40 Å."}, "primitive_cell_Å": ["4.9192 0.0000 0.0000", "-2.4596 4.2602 0.0000", "0.0000 0.0000 5.4160"], "supercell_matrix": [[-2, 1, 0], [-2, -3, 0], [2, 1, 2]], "nearest_image_Å": 13}, "run_times": ["r²SCAN relaxation in VASP, with core levels and a triplet's single point, 2 runs (144 atoms): 675 to 1,123 s each on 16 vCPUs (AMD EPYC).", "r²SCAN relaxation of the perfect cell in VASP, with core levels and Bader charges (144 atoms): 271 s on 16 vCPUs (Intel Xeon).", "r²SCAN relaxation in VASP, with core levels, a triplet's single point and Bader charges (144 atoms): 1,133 s on 16 vCPUs (AMD EPYC).", "r²SCAN single point in VASP, and its Bader charges in critic2, 4 runs (144 atoms): 191 to 253 s each on 16 vCPUs (AMD EPYC, Intel Xeon).", "r²SCAN single points without a core hole and with each, in VASP, from a semilocal warm-up, 4 runs (144 atoms): 248 to 779 s each on 16 vCPUs (AMD EPYC).", "HSE06 single point without a core hole, in VASP, from a semilocal warm-up, 4 runs (144 atoms): 511 to 666 s each on 16 vCPUs (AMD EPYC).", "HSE06 single point with a core hole, in VASP, from a semilocal warm-up, 6 runs (144 atoms): 548 to 1,044 s each on 16 vCPUs (AMD EPYC, Intel Xeon).", "PBEsol single points without a core hole and with each, in VASP, from a semilocal warm-up, 4 runs (144 atoms): 157 to 362 s each on 16 vCPUs (AMD EPYC).", "PBEsol single point without a core hole, in VASP, from a semilocal warm-up (144 atoms): 74 s on 16 vCPUs (Intel Xeon)."]}